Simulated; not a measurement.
{"property": "migration barrier, by several methods", "host": "Sc2O3", "host_structure": "bixbyite", "defect": "interstitial F", "charge": -1, "unpaired_electrons": 0, "definition": "The highest point of the lowest path that was found on which the guest can travel without end in at least one direction, counted from the defect's lowest form (a form is a relaxed local minimum), at a fixed charge and spin. As for diffusion in equilibrium, the path needn't pass through that form, though a guest that starts there has to get out of it first. The guest may take a host atom's site while that atom stays beside it (within 3.3 Å for the lowest form, unless the path has a lower one, and about 4.7 Å on the way, or 0.3 Å more in the larger cell). It leaves out the energy to form the defect, and any trapping at others. That path is r²SCAN's, for travel in all three dimensions. A rough first look in r²SCAN tried the charges +1 and −1. This one was taken as the lowest of those over part of the gap. It needn't be the stable one at a given Fermi level.", "in_every_method": "The structures are r²SCAN's, in fixed supercells on the host's r²SCAN lattice, and the other methods' values are at those. A method shares the doubts of those that it builds on. There is no zero-point, thermal or spin–orbit term, and the two functionals have no added dispersion term. The values are for supercells with no spin polarisation, and a state with opposite moments on two parts of the defect can be lower. A charged cell has a uniform background, and no correction, which would nearly cancel in a barrier.", "check_against_measurements": "The only measured barriers of interstitials in oxides were of H, Li and He in TiO₂, SnO₂ and In₂O₃. The methods agreed far better with each other than with those. The search can miss a lower form or path, which no later method would mend, and a measured barrier can include trapping or be along a harder direction.", "methods": [{"method": "r²SCAN", "program": "dft", "how": "Plane-wave PAW DFT, on the host's r²SCAN lattice, with the supercell fixed and all atoms free. Forms were relaxed from many starts and joined by climbing-image elastic bands, in r²SCAN at 420 eV, in 80 sites with one mean-value k-point. The search then went on from its low forms and hops in 320 sites with the Γ point. In all it took 71 relaxations and 39 bands in r²SCAN. r²SCAN's barrier is from single points on the deciding structures, at 520 eV with one mean-value k-point. Those runs were made earlier, and aren't among the times below.", "known_error": "It missed 5 measured barriers in oxides by 0.42 eV on average (at worst 1.16 too low).", "barrier_eV": 2.09}, {"method": "HSE06", "program": "dft", "how": "r²SCAN's value, plus the change from r²SCAN to HSE06 in self-consistent single points, in 80 sites at 520 eV with one mean-value k-point.", "known_error": "It missed 5 measured barriers in oxides by 0.44 eV on average (at worst 1.17 too low).", "barrier_eV": 2.12}, {"method": "RPA+ on r²SCAN's orbitals", "program": "dft", "how": "r²SCAN's value, plus the change from r²SCAN to exact exchange with random-phase correlation and a local short-range correction, evaluated once on r²SCAN's orbitals. That is for the whole cell of 80 sites at 500 eV, without the cores' correlation, at the one k-point (½, ½, 0).", "known_error": "It missed 5 measured barriers in oxides by 0.47 eV on average (at worst 1.16 too low). Another k-point moved its change by up to 0.24 eV in a test with a small gap, and by 0.03 or less in four others.", "barrier_eV": 2.17, "each_run_with_its_scf": ["14.1 minutes on 32 vCPUs, with 20 GiB", "13.6 minutes on 32 vCPUs, with 20 GiB"]}, {"method": "RPA+ on HSE06's orbitals", "program": "dft", "how": "HSE06's value, plus the change from HSE06 to exact exchange with random-phase correlation and a local short-range correction, evaluated once on HSE06's orbitals. That is for the whole cell of 80 sites at 500 eV, without the cores' correlation, at the one k-point (½, ½, 0).", "known_error": "It missed 5 measured barriers in oxides by 0.47 eV on average (at worst 1.16 too low). Other k-points moved its change by up to 0.05 eV in five hops in Si and Ge.", "barrier_eV": 2.19, "each_run_with_its_scf": ["17.3 minutes on 32 vCPUs, with 22 GiB", "18.2 minutes on 32 vCPUs, with 22 GiB"]}, {"method": "CCSD(T) embedded in RPA+", "program": "dft", "how": "The value in RPA+ on HSE06's orbitals, plus the change when coupled cluster with singles, doubles and perturbative triples replaces it for a region around the defect, in the same cell and at the same k-point. It keeps about 8 to 11 virtual natural orbitals for each occupied one, with an MP2 correction for more. The rest of the crystal stays in RPA+.", "known_error": "It missed 5 measured barriers in oxides by 0.46 eV on average (at worst 1.13 too low). A larger region or more virtual orbitals moved it by up to 0.03 eV in five simple closed-shell hops.", "why_null": "It wasn't run, since a region of whole shells, with all the nearest neighbours of the atoms that change, would have over about 48 occupied orbitals, the limit that was set for these machines' memory.", "barrier_eV": null}], "structures": {"about": "r²SCAN's places in the smaller cell, in Å, of the atoms near the change, at the minimum and then at the saddle, where like atoms are paired by nearness. The saddle needn't lie beside the minimum, so the arrows needn't show a single hop, and an atom's periodic image may be nearer to the guest than the place that is shown.", "unit_cell_ang": [[9.835, 0.0, 0.0], [0.0, 9.835, 0.0], [0.0, 0.0, 9.835]], "supercell_ang": [[0.0, 9.835, 0.0], [9.835, 0.0, 0.0], [0.0, 0.0, -9.835]], "atoms": ["F 0.00 0.00 0.00 → -1.40 1.51 -1.05", "Sc -1.40 3.51 -1.06 → -1.40 3.54 -1.06", "Sc 1.00 1.33 -1.38 → 1.00 1.40 -1.40", "Sc 1.38 -1.00 1.33 → 1.42 -1.06 1.40", "Sc -1.33 -1.38 -1.00 → -1.40 -1.46 -1.06", "O -2.45 0.10 -0.03 → -2.42 -0.07 0.12", "O -0.56 0.08 -2.30 → -0.38 -0.07 -2.23", "Sc -1.30 1.30 1.30 → -1.34 1.40 1.30", "O 0.03 2.45 0.10 → 0.24 2.47 0.21", "O -2.81 2.36 -2.24 → -3.04 2.47 -2.32", "Sc -1.41 1.41 -3.55 → -1.46 1.40 -3.41", "O -0.08 -2.30 0.56 → -0.11 -2.13 0.46", "O 2.30 0.56 0.08 → 2.11 0.44 0.10", "O -0.11 2.77 -2.58 → -0.11 2.83 -2.63", "O -2.66 2.77 0.46 → -2.69 2.83 0.52", "Sc -3.86 1.41 -0.71 → -3.80 1.40 -0.71", "O -0.10 -0.03 2.45 → -0.10 0.02 2.32"]}, "run_times": ["r²SCAN single point, in the DFT code, 2 runs (81 atoms): 11 s each on 16 vCPUs (AMD EPYC).", "HSE06 single point, in the DFT code, 2 runs (81 atoms): 48 to 49 s each on 16 vCPUs (AMD EPYC).", "RPA+ single point on r²SCAN's orbitals, in the DFT code, 2 runs (81 atoms): 815 to 848 s each on 32 vCPUs (AMD EPYC).", "RPA+ single point on HSE06's orbitals, in the DFT code, 2 runs (81 atoms): 1,040 to 1,096 s each on 32 vCPUs (AMD EPYC)."]}